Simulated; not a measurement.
{"formula": "Y2SbSe", "space_group": "Pmmn", "property": "relaxed structure and formation energy", "method": {"name": "r²SCAN+rVV10", "program": "dft", "known_error": "On compounds with a large volume per atom in our tests, it missed measured formation enthalpies by 0.06 eV per atom and volumes by 1.7% on average. Its competing phases and elements may have used any of our builds. Put on one zero, their energies agreed within 0.13 meV per atom in nine of ten, but about one magnetic run in fifty ended in another state."}, "notes": ["A learned potential took the relaxation's first steps, and DFT finished it. No distortion of lower symmetry was looked for, except any that an order of spins or orbitals brings, so the crystal may be unstable against one.", "The values with spin–orbit coupling rest on a further run, with no atom moved. All the others leave it out.", "The hull is built from a list of measured and predicted phases of these elements, in the same method. Most of those were relaxed by a learned potential and then loosely by DFT, which in a few left the potential's cell as it was.", "In our tests the cohesive energies of 22 transition metals missed by 0.4 eV per atom on average, and a compound carries its elements' errors in proportion.", "The states at the Fermi level are averaged over about 0.1 eV.", "A label such as Y1 counts that element's sites, in the structure's order.", "The formation energy is relative to hcp Y (ferromagnetic in r²SCAN+rVV10, unlike the real metal; the moments lower that metal by about 40 meV per Y atom), rhombohedral Sb and trigonal Se.", "Our list of phases has no other structure of this formula, so none was compared."], "values": {"formation_energy_eV_per_atom": -1.727, "energy_above_hull_meV_per_atom": 9, "cohesive_energy_eV_per_atom": 5.27, "band_gap_eV": 0.0, "states_at_fermi_level_per_eV_per_atom": 0.33, "unenhanced_sommerfeld_coefficient_mJ_per_K2_per_mol_of_atoms": 0.77, "density_g_per_cm3": 5.91, "volume_Å3_per_atom": 26.61, "magnetic_order": "none", "formation_energy_with_spin_orbit_eV_per_atom": -1.727, "band_gap_with_spin_orbit_eV": 0.0, "states_at_fermi_level_with_spin_orbit_per_eV_per_atom": 0.33, "dimensions_of_bonding": 3, "is_polar": false, "nearest_neighbours_Å": {"Y–Se": 2.91, "Y–Sb": 2.99}, "neighbours": {"Y1": "4 Se (2 at 2.91 and 2 at 2.99 Å) and 2 Sb at 3.02 Å [YSe₄, with angles of 91, 93 and 178°]", "Y2": "2 Se at 2.95 Å and 4 Sb (2 at 2.99 and 2 at 3.05 Å)", "Sb": "6 Y (2 at 2.99, 2 at 3.02 and 2 at 3.05 Å) [octahedron]", "Se": "6 Y (2 at 2.91, 2 at 2.95 and 2 at 2.99 Å) [SeY₆ octahedron]"}, "lowest_mixture_of_other_formulas": [{"formula": "Y3Sb2Se", "space_group": "Immm", "share_of_atoms": 0.75, "formation_energy_eV_per_atom": -1.634, "structure_is_from": "OQMD"}, {"formula": "YSe", "space_group": "Fm-3m", "share_of_atoms": 0.25, "formation_energy_eV_per_atom": -2.041, "structure_is_from": "the Materials Project"}], "energy_above_that_mixture_meV_per_atom": 9}, "structure": {"origin_choice": 2, "cell": {"a": 4.219, "b": 5.986, "c": 8.43}, "sites": [["Y", "2a", 0.25, 0.25, 0.1169], ["Y", "2a", 0.25, 0.25, 0.6333], ["Sb", "2b", 0.25, 0.75, 0.6274], ["Se", "2b", 0.25, 0.75, 0.1217]], "relaxed_in": "r²SCAN+rVV10", "before_relaxation": {"source": "a calculated one from the Alexandria database", "space_group": "Pmmn", "origin_choice": 2, "cell": {"a": 4.235, "b": 6.023, "c": 8.49}, "sites": [["Y", "2a", 0.25, 0.25, 0.1173], ["Y", "2a", 0.25, 0.25, 0.6341], ["Sb", "2b", 0.25, 0.75, 0.6266], ["Se", "2b", 0.25, 0.75, 0.1219]]}}, "notes_on_the_results": {"notes": ["Through its 4 Se, Y1 shares edges with 5 Y, and corners with 10 Y (Y–Se–Y 91 to 179°). Through its 2 Se, Y2 shares an edge with 1 Y, and corners with 8 Y (Y–Se–Y 91 to 179°). That count leaves out Sb.", "The relaxed crystal is itself among the listed phases, one from Alexandria.", "No lower state came from starting with parallel spins."]}, "run_times": {"relaxation_and_ground_state": ["The learned potential PET-MAD, first guess at the structure, which DFT may not use (8 atoms): 12 s on 4 vCPUs (Intel Xeon).", "r²SCAN+rVV10 single point, 4 runs (8 atoms): from 10 s (144 k-points, light settings) to 16 s (144 k-points, spin-polarised, light settings) on 4 vCPUs (AMD EPYC), summing to 56 s.", "r²SCAN+rVV10 single point (8 atoms, 420 k-points): 8 s on 16 vCPUs (AMD EPYC).", "r²SCAN+rVV10 relaxation (8 atoms, 200 k-points, 5 steps): 9 s on 16 vCPUs (AMD EPYC).", "r²SCAN+rVV10 single point with band energies (8 atoms, 210 k-points, bands at 204 k-points): 11 s on 16 vCPUs (AMD EPYC).", "r²SCAN+rVV10 single point with density of states (8 atoms, 108 k-points, 864-point k-mesh for the density of states): 10 s on 16 vCPUs (AMD EPYC).", "r²SCAN+rVV10+SOC single point with density of states (8 atoms, 108 k-points, 864-point k-mesh for the density of states): 27 s on 16 vCPUs (AMD EPYC).", "Together these used 22 vCPU-minutes."]}}